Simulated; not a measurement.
{"formula": "MnV3(PO4)4", "space_group": "Pm", "property": "surface energy and work function", "of": {"face": "(0 1 0)", "terminations": ["2 O, with V2P2O4 at 1.18 Å beneath it as cut", "2 O, with MnVP2O4 at 1.20 Å beneath it as cut"]}, "method": {"name": "r²SCAN on a slab", "program": "dft", "known_error": "In our r²SCAN tests on four faces of Fe and Ni, work functions were 0.25 to 1.0 eV too low, and Fe's mean surface energy matched measurement; other magnets' are untested."}, "notes": ["The slab was started in the crystal's magnetic order, and no other was tried at the face.", "The surface stress is rough: in our test on one face of a metal, it went from 0.8 to 1.9 N/m with the mesh and the thickness.", "The moments are sizes, for each element's outermost atoms, however deep those lie. Each is within a sphere whose radius is about 0.4 of its atom's shortest bond, so a change in that bond at the face changes the value by that alone.", "The cut breaks 6.3 V–O (1.94 to 2.09 Å) and 2.1 Mn–O (2.09 Å) bonds per nm², for the two new faces together.", "The slab's two sides differ, so its energy and stress are their means, and any pair of numbers is in the order of the terminations.", "In r²SCAN+U (U = 1.7 eV on Mn and 1 eV on V) the crystal has a gap of 0.14 eV. Here it's relaxed and cut without the U, which our slabs keep only for closed shells, or for magnets with a clear gap. The slab's d or f electrons may still have settled in other orbitals than the crystal's, which isn't checked directly.", "The slab's atoms weren't shaken in DFT, so any distortion that orders the orbitals at the face may have been missed. In our tests with a U on six faces whose ions have a choice of orbitals, shaking lowered two surface energies, by 12 and 23%.", "The slab is bare and stoichiometric. A learned potential (PET-OMat) chose its cut and starting positions, from which r²SCAN relaxed it, with its middle held. A reconstruction may have been missed, and no other thickness was tried.", "The remaining notes are on the crystal's structure and ground state.", "Without a U, r²SCAN can turn an insulating oxide or halide with moments into a metal.", "r²SCAN can give a metal moments that are too large, or that the real one lacks, and can choose the wrong order."], "caution": "The crystal's structure or ground state is in some doubt; see the notes after the results.", "structure": {"cell": {"a": 4.821, "b": 5.794, "c": 9.888, "beta": 90.9}, "sites": [["Mn", "1a", 0.0249, 0, -0.0012], ["V", "1a", 0.4399, 0, 0.5079], ["V", "1b", 0.5213, 0.5, 0.0548], ["V", "1b", 0.9412, 0.5, 0.5446], ["P", "1a", 0.5484, 0, 0.1844], ["P", "1a", 0.8752, 0, 0.6808], ["P", "1b", 0.0803, 0.5, 0.8729], ["P", "1b", 0.3662, 0.5, 0.3705], ["O", "1a", 0.1826, 0, 0.6529], ["O", "1a", 0.2374, 0, 0.1648], ["O", "1a", 0.619, 0, 0.3344], ["O", "1a", 0.816, 0, 0.8295], ["O", "1b", 0.1203, 0.5, 0.7209], ["O", "1b", 0.2984, 0.5, 0.2211], ["O", "1b", 0.6758, 0.5, 0.3982], ["O", "1b", 0.774, 0.5, 0.9022], ["O", "2c", 0.24, 0.2983, 0.945], ["O", "2c", 0.2208, 0.2948, 0.446], ["O", "2c", 0.689, 0.2095, 0.1111], ["O", "2c", 0.7248, 0.2053, 0.6054]], "relaxed_in": "r²SCAN", "starting_structure": "a calculated one from the Materials Project", "slab": {"atoms": 48, "thickness_A": 11.6, "surface_cell": {"a": 4.82, "b": 9.89, "gamma": 89.1}}}, "values": {"mean_surface_energy_J_per_m2": 0.45, "work_function_eV": [6.29, 6.23], "mean_tensile_surface_stress_averaged_over_directions_N_per_m": -0.3, "outer_atoms_move_out_from_slab_middle_A": [{"O": 0.13}, {"O": {"least": -0.13, "greatest": 0.05}}], "moment_within_spheres_of_topmost_atoms_μB": [{"V": 1.36, "Mn": 3.73}, {"V": 1.27, "Mn": 3.59}], "their_moment_within_spheres_in_the_crystal_μB": [{"V": 1.4, "Mn": 3.68}, {"V": 1.46, "Mn": 3.68}]}, "ground_state": {"method": "r²SCAN", "program": "dft", "energy_above_hull_meV_per_atom": 36, "magnetic_order": "ferromagnetic", "kind_of_order_is_decided_in_this_method": false}, "notes_on_the_results": {"notes": ["The remaining notes are on the crystal's structure and ground state.", "The magnetic order is undecided, since the lowest states are too close to rank with confidence.", "The ground state's Fermi level lies about 0.2 eV below a gap of about 0.3 eV, with 1 hole between them for every 24 atoms."]}, "run_times": {"this_property": ["The learned potential PET-OMat, first guess at the structure, which DFT may not use (24 atoms): 16 s on 4 vCPUs (AMD EPYC).", "The learned potential PET-OMat, screening and relaxations of candidate slabs, 3 runs (at most 96 atoms): from 2.6 min (1 face) to 10 min (13 faces) on 16 vCPUs (AMD EPYC), summing to 17 min.", "r²SCAN relaxation in a fixed cell, 3 runs (spin-polarised, cell with vacuum): from 4.2 min (48 atoms, 56 k-points, 7 steps) to 11 min (72 atoms, 32 k-points, 6 steps) on 16 vCPUs (Intel Xeon), summing to 23 min.", "r²SCAN single point, 6 runs (spin-polarised): from 2.6 min (24 atoms, 780 k-points) to 15 min (72 atoms, 60 k-points, cell with vacuum) on 16 vCPUs, summing to 38 min.", "Together these used 21 vCPU-hours.", "These runs were for 3 cuts of its faces together."]}}